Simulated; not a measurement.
{"formula": "TiNiAl", "space_group": "Amm2", "property": "relaxed structure and formation energy", "method": {"name": "r²SCAN", "program": "dft", "known_error": "On alloys and other crystals with few anions or none in our tests, it missed measured formation enthalpies by 0.05 eV per atom and volumes by 1.5% on average. Its competing phases and elements may have used any of our builds. Put on one zero, their energies agreed within 0.13 meV per atom in nine of ten, but about one magnetic run in fifty ended in another state."}, "notes": ["A learned potential took the relaxation's first steps, and DFT finished it. No distortion of lower symmetry was looked for, except any that an order of spins or orbitals brings, so the crystal may be unstable against one.", "The hull is built from a list of measured and predicted phases of these elements, in the same method. Most of those were relaxed by a learned potential and then loosely by DFT, which in a few left the potential's cell as it was.", "In our tests the cohesive energies of 22 transition metals missed by 0.4 eV per atom on average, and a compound carries its elements' errors in proportion.", "The states at the Fermi level are averaged over about 0.1 eV.", "A label such as Ti1 counts that element's sites, in the structure's order.", "The formation energy is relative to ω-Ti (lower in r²SCAN than its usual form), ferromagnetic fcc Ni and fcc Al.", "The relaxed crystal is itself among the listed phases, one from the Materials Project.", "r²SCAN can give a metal moments that are too large, or that the real one lacks, and can choose the wrong order."], "caution": "Some of these results are doubtful; see the notes after them.", "structure": {"cell": {"a": 7.911, "b": 4.99, "c": 8.411}, "sites": [["Ti", "4c", 0.1723, 0, 0], ["Ti", "4c", 0.2931, 0, 0.3297], ["Ni", "2a", 0, 0, 0.4948], ["Ni", "2b", 0.5, 0, 0.8248], ["Ni", "4d", 0, 0.2395, 0.2511], ["Al", "4c", 0.2375, 0, 0.6728], ["Al", "4e", 0.5, 0.2438, 0.0689]], "relaxed_in": "r²SCAN", "before_relaxation": {"source": "a calculated one from the Materials Project", "space_group": "Amm2", "cell": {"a": 7.956, "b": 5.026, "c": 8.445}, "sites": [["Ti", "4c", 0.1732, 0, 0], ["Ti", "4c", 0.2938, 0, 0.3308], ["Ni", "2a", 0, 0, 0.4939], ["Ni", "2b", 0.5, 0, 0.8267], ["Ni", "4d", 0, 0.2398, 0.2498], ["Al", "4c", 0.2387, 0, 0.6729], ["Al", "4e", 0.5, 0.2439, 0.0706]]}}, "values": {"formation_energy_eV_per_atom": -0.525, "energy_above_hull_meV_per_atom": 52, "cohesive_energy_eV_per_atom": 4.83, "band_gap_eV": 0.0, "states_at_fermi_level_per_eV_per_atom": 0.65, "unenhanced_sommerfeld_coefficient_mJ_per_K2_per_mol_of_atoms": 1.53, "density_g_per_cm3": 5.34, "volume_Å3_per_atom": 13.83, "magnetic_order": "ferromagnetic", "kind_of_order_is_decided_in_this_method": false, "net_moment_μB_per_formula_unit": 0.89, "dimensions_of_bonding": 3, "is_polar": true, "nearest_neighbours_Å": {"Ni–Ni": 2.37, "Ni–Al": 2.38, "Ti–Ni": 2.69, "Ti–Ti": 2.73}, "neighbours": {"Ti1": "4 Ti (1 at 2.73, 1 at 2.93 and 2 at 3.03 Å), 7 Ni at 2.78 to 2.98 Å and 5 Al (1 at 2.80, 2 at 2.92 and 2 at 2.93 Å)", "Ti2": "5 Ni (2 at 2.69, 1 at 2.70 and 2 at 2.98 Å), 7 Al at 2.86 to 2.99 Å and 4 Ti (1 at 2.93, 2 at 3.03 and 1 at 3.27 Å)", "Ni1": "4 Ni (2 at 2.37 and 2 at 2.52 Å), 2 Al at 2.40 Å and 6 Ti (2 at 2.70 and 4 at 2.84 Å) [icosahedron]", "Ni2": "6 Al (2 at 2.39, 2 at 2.44 and 2 at 2.50 Å) and 6 Ti at 2.98 Å [icosahedron]", "Ni3": "4 Ni at 2.37 to 2.60 Å, 2 Al at 2.38 Å and 6 Ti (2 at 2.69, 2 at 2.78 and 2 at 2.82 Å) [icosahedron]", "Al1": "4 Ni (2 at 2.38, 1 at 2.40 and 1 at 2.44 Å), 2 Al at 2.59 Å and 6 Ti at 2.80 to 2.93 Å [icosahedron]", "Al2": "2 Ni at 2.39 and 2.50 Å, 4 Al (1 at 2.43, 1 at 2.56 and 2 at 2.59 Å) and 6 Ti (2 at 2.89, 2 at 2.92 and 2 at 2.99 Å) [icosahedron]"}, "lowest_mixture_of_other_formulas": [{"formula": "Ti4Ni3Al5", "space_group": "Amm2", "share_of_atoms": 0.5, "formation_energy_eV_per_atom": -0.569, "structure_is_from": "our own calculations"}, {"formula": "Ni2TiAl", "space_group": "Fm-3m", "share_of_atoms": 0.417, "formation_energy_eV_per_atom": -0.636, "structure_is_from": "the Materials Project"}, {"formula": "Ti3Al", "space_group": "P6_3/mmc", "share_of_atoms": 0.083, "formation_energy_eV_per_atom": -0.296, "structure_is_from": "the Materials Project"}], "energy_above_that_mixture_meV_per_atom": 49}, "notes_on_the_results": {"notes": ["Another state ties with parallel spins, which are shown by convention.", "The crystal lies 52 meV per atom above another structure of this formula, one built by analogy with a form of TiNiGa, in space group P-62m. That structure has a formation energy of −0.577 eV per atom and 13.8 Å³ per atom, and is listed with 9 atoms in its primitive cell. On its own mesh of k-points, that structure's gap is zero in r²SCAN.", "The magnetic order is undecided, since the lowest states are too close to rank with confidence."]}, "run_times": {"relaxation_and_ground_state": ["The learned potential PET-OMat, first guess at the structure, which DFT may not use (12 atoms): 14 s on 4 vCPUs (AMD EPYC).", "r²SCAN single point, 6 runs (12 atoms): from 19 s (180 k-points, light settings) to 58 s (256 k-points, spin-polarised, light settings) on 4 vCPUs (Intel Xeon), summing to 3.9 min.", "r²SCAN single point, 16 runs (spin-polarised): from 14 s (12 atoms, 180 k-points, light settings) to 72 s (24 atoms, 90 k-points, light settings) on 16 vCPUs, summing to 11 min.", "r²SCAN relaxation, 2 runs (spin-polarised): 36 s (24 atoms, 128 k-points, 5 steps) and 59 s (12 atoms, 256 k-points, 6 steps) on 16 vCPUs.", "r²SCAN single point (12 atoms, 180 k-points, spin-polarised, light settings): 5.8 min on 4 vCPUs (Intel Xeon).", "r²SCAN single point, 11 runs (spin-polarised, light settings): from 31 s (12 atoms, 180 k-points) to 2.8 min (24 atoms, 128 k-points) on 16 vCPUs (Intel Xeon), summing to 16 min.", "r²SCAN relaxation (12 atoms, 256 k-points, spin-polarised, 5 steps): 7.6 min on 16 vCPUs (Intel Xeon).", "r²SCAN single point with band energies (12 atoms, 600 k-points, bands at 244 k-points, spin-polarised): 78 s on 16 vCPUs (Intel Xeon).", "Together these used 11 vCPU-hours."]}}